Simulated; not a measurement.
{"formula": "Mn4Ni15In", "space_group": "P4/mmm", "property": "magnetic ground state among collinear orders", "method": {"name": "r²SCAN", "program": "dft", "known_error": "On metals of V to Ni other than oxides and halides in our tests, it told rightly whether a magnet has a net moment or is an antiferromagnet in 82 of 96, made strong magnets' net moments 14% too large on average, and gave moments to 13 of 22 that have no magnetic order. Its competing phases and elements may have used any of our builds. Put on one zero, their energies agreed within 0.13 meV per atom in nine of ten, but about one magnetic run in fifty ended in another state."}, "notes": ["The moments are spins alone, and a site's is that within a sphere whose radius is about 0.4 of its atom's shortest bond.", "A label such as Mn1 counts that element's sites, in the structure's order.", "Moments that are too large can reverse the polarisation's sign, as they do in iron.", "In our tests r²SCAN made most magnetic metals' net moments too large, a few by over half. A weak moment can be several times too large, and even a large one may not be real."], "caution": "Some of these results are doubtful; see the notes after them.", "structure": {"cell": {"a": 3.585, "c": 17.846}, "sites": [["Mn", "2g", 0, 0, 0.2054], ["Mn", "2g", 0, 0, 0.4019], ["Ni", "1c", 0.5, 0.5, 0], ["Ni", "2e", 0, 0.5, 0.5], ["Ni", "2h", 0.5, 0.5, 0.2049], ["Ni", "2h", 0.5, 0.5, 0.4017], ["Ni", "4i", 0, 0.5, 0.1079], ["Ni", "4i", 0, 0.5, 0.3036], ["In", "1a", 0, 0, 0]], "relaxed_in": "r²SCAN", "starting_structure": "a calculated one from the Alexandria database"}, "values": {"magnetic_order": "ferromagnetic", "kind_of_order_is_decided_in_this_method": false, "net_moment_μB_per_formula_unit": 23.12, "magnetisation_T": 1.18, "site_moments_μB": {"Mn1": 3.54, "Mn2": 3.55, "Ni1": 0.31, "Ni2": 0.75, "Ni3": 0.71, "Ni4": 0.75, "Ni5": 0.55, "Ni6": 0.75, "In": -0.03}, "spin_polarisation_at_fermi_level_percent": -35, "list_of_orders": [{"order": "parallel spins", "energy_meV_per_magnetic_atom": 0}, {"order": "spins opposed in none of the Mn2–Mn2 pairs at 3.51 Å, none of the Mn1–Mn2 pairs at 3.51 Å, none of the Mn1–Mn1 pairs at 3.58 Å and all at 7.35 Å", "energy_meV_per_magnetic_atom": 2.6}, {"order": "spins opposed in all of the Mn2–Mn2 pairs at 3.51 Å, none of the Mn1–Mn2 pairs at 3.51 Å, none of the Mn1–Mn1 pairs at 3.58 Å and none at 7.35 Å", "energy_meV_per_magnetic_atom": 21}]}, "ground_state": {"method": "r²SCAN", "program": "dft", "energy_above_hull_meV_per_atom": 20}, "notes_on_the_results": {"notes": ["By their coarse meshes of k-points, the list's energies can be several meV off.", "The polarisation is averaged over about 0.1 eV, and is negative since it favours the minority spin.", "The magnetic order is undecided, since the lowest states are too close to rank with confidence. One of them has opposed spins and no net moment, and the values are for another.", "This is the lowest state found from 26 collinear starts. The list's distances and energies, per magnetic atom, are from rougher runs with fewer k-points, on the structure relaxed from parallel spins. With the full k-points, and relaxed only where that promised a gain, the best other state lies 3.4 meV per magnetic atom higher. The list leaves out further states, from +24 up. The atoms that count as magnetic here are all of the Mn and 93% of the Ni."]}}